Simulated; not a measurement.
{"formula": "Zr5Co2Bi2", "space_group": "Cmce", "property": "magnetic ground state among collinear orders", "method": {"name": "r²SCAN", "program": "dft", "known_error": "On metals of V to Ni other than oxides and halides in our tests, it told rightly whether a magnet has a net moment or is an antiferromagnet in 82 of 96, made strong magnets' net moments 14% too large on average, and gave moments to 13 of 22 that have no magnetic order. Its competing phases and elements may have used any of our builds. Put on one zero, their energies agreed within 0.13 meV per atom in nine of ten, but about one magnetic run in fifty ended in another state."}, "notes": ["The moments are spins alone, and a site's is that within a sphere whose radius is about 0.4 of its atom's shortest bond.", "A label such as Zr2 counts that element's sites, in the structure's order.", "The values with spin–orbit coupling rest on a further run, with no atom moved and the spins started along c. All the others leave it out.", "r²SCAN puts the magnetic metals Cr, Fe and Co too low in energy beside many of their compounds, so one that has been made can seem unstable, most of all where that element is among its competing phases.", "Plain r²SCAN's moments in the antiferromagnetic metals that we tested were about right where the measured ones are large, but 1 to 2 μB too high where those are about 2 μB or less. Plain r²SCAN also gives moments, small or large, to many metals that have no magnetic order."], "caution": "Some of these results are doubtful; see the notes after them.", "values": {"magnetic_order": "antiferromagnetic", "kind_of_order_is_decided_in_this_method": true, "net_moment_μB_per_formula_unit": 0.0, "site_moments_μB": {"Zr2": [0.04, -0.04], "Co": [0.63, -0.63]}, "with_spin_orbit": {"sizes_of_spin_moments_μB": {"Co": 0.63}}, "without_it_on_the_same_k_points": {"sizes_of_spin_moments_μB": {"Co": 0.66}}, "list_of_orders": [{"order": "the ground state's order (spins opposed in all of the Co–Co pairs at 4.05 Å and none at 7.56 Å)", "energy_meV_per_magnetic_atom": -4.0}, {"order": "spins opposed in all of the Co–Co pairs at 4.05 Å and all at 7.56 Å", "energy_meV_per_magnetic_atom": -3.9}, {"order": "no moments", "energy_meV_per_magnetic_atom": 0}]}, "structure": {"cell": {"a": 14.671, "b": 7.246, "c": 7.371}, "sites": [["Zr", "4a", 0, 0, 0], ["Zr", "16g", 0.109, 0.1547, 0.3381], ["Co", "8f", 0, 0.1349, 0.6266], ["Bi", "8d", 0.2099, 0, 0]], "relaxed_in": "r²SCAN", "starting_structure": "a calculated one from the Alexandria database"}, "ground_state": {"method": "r²SCAN", "program": "dft", "energy_above_hull_meV_per_atom": 71}, "notes_on_the_results": {"notes": ["By their coarse meshes of k-points, the list's energies can be several meV off.", "Spins are parallel out to 2.70 Å, and opposed in all of the Co–Co pairs at 4.05 Å and in none at 5.61 Å. The spins form (010) layers 1.7 to 2.0 Å apart, two up and two down. DFT often gives a metal weak moments that the real one lacks, so this one's may not be real.", "This is the lowest state found from 13 collinear starts. The list's distances and energies, per Co, are from rougher runs with fewer k-points, on the structure relaxed from parallel spins. With the two compared states relaxed and with the full k-points, this state lies 4.2 meV per Co below the state without moments."]}}